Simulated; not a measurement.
{"formula": "Pt2Au3Zn4", "space_group": "C2/m", "property": "Mössbauer parameters", "of": {"nucleus": "197Au"}, "method": {"name": "r²SCAN", "program": "dft", "known_error": "Those of linear gold(I) were 11 to 38% too small, and those of square-planar gold(III) up to 1.9 mm/s off, most of all where the measured one is near zero."}, "notes": ["Spin–orbit coupling is left out, which can move the gradients at and beside Pt and Au. In our tests it moved some heavy elements' by next to nothing, and Bi's in Bi₂Se₃ by over half.", "Where the asymmetry is near 1, the signs and Vzz's axis say little."], "values": {"sites": {"Au1": {"isomer_shift_mm_per_s": null, "quadrupole_splitting_mm_per_s": 2.37, "Vzz_1e21_V_per_m2": 22.3, "asymmetry": 0.04, "Vzz_axis": "at 48° to its shortest bond (to Zn)"}, "Au2": {"isomer_shift_mm_per_s": null, "quadrupole_splitting_mm_per_s": 1.05, "Vzz_1e21_V_per_m2": 8.76, "asymmetry": 0.9, "Vzz_axis": "at 42° to its shortest bond (to Zn)"}}}, "structure": {"cell": {"a": 8.293, "b": 4.023, "c": 8.368, "beta": 101.39}, "sites": [["Pt", "4i", 0.3345, 0, 0.7914], ["Au", "2a", 0, 0, 0], ["Au", "4i", 0.3343, 0, 0.4253], ["Zn", "4i", 0.0066, 0, 0.3311], ["Zn", "4i", 0.3343, 0, 0.1093]], "relaxed_in": "r²SCAN", "starting_structure": "a calculated one from the Alexandria database"}, "ground_state": {"method": "r²SCAN", "program": "dft", "energy_above_hull_meV_per_atom": 40, "magnetic_order": "none"}, "notes_on_the_results": {"notes": ["The parameters are for atoms at rest. Velocities are for the γ ray of 77.3 keV. The splitting has the sign of eQVzz, for the ground level's tabulated quadrupole moment Q of +547 mb (Stone, IAEA, INDC(NDS)-0833, 2021). A site's number counts its element's sites in the structure's order.", "At Au1 the isomer shift comes out as +1.51 mm/s.", "At Au2 the isomer shift comes out as +0.89 mm/s.", "By Löwdin's projections in the DFT code, Au1's d orbitals hold 9.74 electrons, and dxy + dx²−y² − (dxz + dyz)/2 − dz² is −0.04, with z along the axis of Vzz; Au2's d orbitals hold 9.76 electrons, and dxy + dx²−y² − (dxz + dyz)/2 − dz² is 0.00, with z along the axis of Vzz. These counts move charge from anions to cations, so they compare only between sites with like neighbours, and to about 0.03 electron. A positive imbalance makes Vzz more positive, but uneven p orbitals, which aren't counted, often outweigh it.", "The isomer shift is against a source in Pt, from the density at the nucleus by a straight line that is fitted to the measured shifts of 12 sites. It misses those by nearly a fifth of their range, so the shift isn't given as a value."]}, "run_times": {"this_property": ["r²SCAN single point with electric field gradients (9 atoms, 2,880 k-points): 43 s on 16 vCPUs (Intel Xeon).", "r²SCAN single point with electric field gradients on a coarser k-mesh as a check (9 atoms, 1,440 k-points): 61 s on 4 vCPUs (Intel Xeon).", "r²SCAN single point (9 atoms, 648 k-points): 16 s on 16 vCPUs (AMD EPYC).", "Together these used 20 vCPU-minutes."]}}